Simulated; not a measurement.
{"formula": "La2Pd5P2", "space_group": "P4/mmm", "property": "band gap", "method": {"name": "HSE06, without phonons or spin–orbit coupling", "program": "dft", "known_error": "In our tests HSE06 closed several narrow gaps, of up to 0.3 eV, and an optical one of 0.75 eV. A zero can also be false where the real crystal has a lower symmetry."}, "values": {"band_gap_eV": 0.0}, "structure": {"cell": {"a": 4.245, "c": 9.071}, "sites": [["La", "1a", 0, 0, 0], ["La", "1b", 0, 0, 0.5], ["Pd", "1c", 0.5, 0.5, 0], ["Pd", "4i", 0, 0.5, 0.236], ["P", "2h", 0.5, 0.5, 0.3687]], "relaxed_in": "r²SCAN", "starting_structure": "a calculated one from the Alexandria database"}, "ground_state": {"method": "r²SCAN", "program": "dft", "energy_above_hull_meV_per_atom": 97, "band_gap_eV": 0.0, "magnetic_order": "none"}, "run_times": {"this_property": ["HSE06 single point with band energies (9 atoms, 147 k-points, bands at 10 k-points): 28 s on 16 vCPUs (AMD EPYC)."]}}